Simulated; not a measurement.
{"formula": "La7CoAu2", "space_group": "C2/c", "property": "Bader charges", "method": {"name": "r²SCAN, with Bader's analysis of the density", "program": "our DFT code", "known_error": "In our tests on over 100 crystals, our DFT code's and VASP's mean charges of an element differed by 0.01 e in the median, and by about 0.3 e at most, in perchlorates, where our DFT code's match a calculation with all the electrons."}, "notes": ["Sites are numbered by element in the order of the structure's list, and are given only where an element's atoms differ by 0.05 e or more.", "A Bader charge is not an oxidation state: in a salt it's usually smaller, and in an alloy it also counts how the atoms share the space.", "Our own script averages the atoms' charges, and gives any maximum of the density on a bond between two like atoms of a non-metal or metalloid to those atoms.", "Electrons between the atoms, as in an electride, count as an atom's unless the density has a maximum there.", "The values leave out spin–orbit coupling.", "The remaining notes are on the crystal's structure and ground state.", "r²SCAN puts the magnetic metals Cr, Fe and Co too low in energy beside many of their compounds, so one that has been made can seem unstable, most of all where that element is among its competing phases."], "structure": {"cell": {"a": 15.844, "b": 8.735, "c": 10.926, "beta": 129.62}, "sites": [["La", "4e", 0, 0.0542, 0.25], ["La", "8f", 0.0796, 0.3027, 0.0863], ["La", "8f", 0.15, 0.2942, 0.7949], ["La", "8f", 0.1824, 0.3917, 0.4953], ["Co", "4e", 0, 0.4711, 0.25], ["Au", "8f", 0.1693, 0.0414, 0.6231]], "relaxed_in": "r²SCAN", "starting_structure": "a calculated one from the Alexandria database"}, "values": {"mean_charges_e": {"La": 0.75, "Co": -1.59, "Au": -1.84}, "charges_of_unlike_sites_e": {"La1": 0.92, "La2": 0.91, "La3": 0.63, "La4": 0.64}, "mean_basin_volumes_Å3": {"La": 28.1, "Co": 23.7, "Au": 35.4}}, "ground_state": {"method": "r²SCAN", "program": "our DFT code", "energy_above_hull_meV_per_atom": 90, "magnetic_order": "none"}, "run_times": {"this_property": ["Our DFT code, r²SCAN single point with Bader charges (20 atoms, 160 k-points): 57 s on 16 vCPUs (Intel Xeon)."]}}